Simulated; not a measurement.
{"formula": "ZnCrAsO6", "space_group": "P4_2nm", "property": "orbital make-up of the electronic states", "method": {"name": "r²SCAN+U (U = 1 eV on Cr), with Löwdin's projections of the states", "program": "our DFT code", "known_error": "In our tests on eleven compounds of Cr to Ni, VASP's U, which acts on other orbitals than our DFT code's, gave the d states 1 to 9 points more of the valence edge, in one made the lowest empty state another band's, and moved the d states' centre up by up to 0.4 eV and the anion's p down by up to 0.6 in the five where those were compared, while another choice of orbitals often changes a share by 10 to 60% of itself."}, "notes": ["Our DFT code projects the states on free atoms' orbitals, made orthogonal by Löwdin's method, and our own script averages over energy, so counts and shares are approximate.", "A shell's centre is the mean energy of the middle 80% of its filled states, over all its element's atoms, and its marks are the means around their 10% and 90% points. Its count includes its share of the bonds, so a formally empty shell has one too.", "What a shell has below the lowest energy that is counted, as in the 2s bands of N, O and F, is left out, so its count can be short.", "In our tests against measurement (in arXiv:1505.05245 and arXiv:2007.11150), r²SCAN put the d states of Zn and Cd 1.6 to 3.2 eV too high.", "Energies are from the valence-band top, and states are counted down to −12 eV, or −17 for Zn 3d and As 4s. A shell may have gaps between its marks, so its centre is a mean and needn't be a level. Weight in a distant band can pull a mark far out, and the centre too.", "The U lowers the filled states of the shell that it acts on and raises the empty ones, so these figures depend on its size.", "The shares of the highest filled and the lowest empty state are means over any states that are degenerate with them. Those within 0.3 eV can differ, since a flatter band nearby can outweigh that state.", "The rest of the states lies in shells that aren't named, such as most elements' outer s, or in no orbital, as between the atoms. Most metals' empty p shells aren't projected on, so their neighbours' counts and shares take in part of that weight.", "The remaining notes are on the crystal's structure and ground state.", "r²SCAN+U can choose the wrong magnetic order, or give one to a crystal that really has none."], "caution": "The crystal's structure or ground state is in some doubt; see the notes after the results.", "values": {"filled_shells": {"Zn 3d": {"electrons_per_atom": 9.9, "centre_eV": -4.65, "lower_mark_eV": -6.0, "upper_mark_eV": -2.3}, "Cr 3d": {"electrons_per_atom": 3.9, "centre_eV": -3.86, "lower_mark_eV": -6.7, "upper_mark_eV": -1.3}, "As 4s": {"electrons_per_atom": 0.6, "centre_eV": -10.23, "lower_mark_eV": -10.6, "upper_mark_eV": -6.9}, "As 4p": {"electrons_per_atom": 1.1, "centre_eV": -6.38, "lower_mark_eV": -7.5, "upper_mark_eV": -3.4}, "O 2p": {"electrons_per_atom": 4.9, "centre_eV": -3.52, "lower_mark_eV": -7.0, "upper_mark_eV": -0.9}}, "shares_within_0.3_eV_of_the_valence_band_top_percent": {"O 2p": 84, "Cr 3d": 7, "Zn 3d": 6, "the rest": 2}, "shares_within_0.3_eV_of_the_conduction_band_bottom_percent": {"O 2p": 47, "Cr 3d": 46, "Zn 3d": 2, "As 4p": 1, "the rest": 4}, "shares_of_the_highest_filled_state_percent": {"O 2p": 99, "Cr 3d": 1}, "shares_of_the_lowest_empty_state_percent": {"Cr 3d": 46, "O 2p": 46, "Zn 3d": 3, "As 4p": 1, "As 4s": 1, "the rest": 4}, "other_spins_edge_below_the_valence_band_top_eV": 0.31, "other_spins_edge_above_the_conduction_band_bottom_eV": 1.48, "top_and_bottom_have_opposite_spins": false}, "structure": {"cell": {"a": 4.424, "c": 8.806}, "sites": [["Zn", "2a", 0, 0, 0], ["Cr", "2a", 0, 0, 0.3349], ["As", "2a", 0, 0, 0.6637], ["O", "4c", 0.1837, 0.1837, 0.4984], ["O", "4c", 0.2082, 0.2082, 0.8159], ["O", "4c", 0.2145, 0.2145, 0.1725]], "relaxed_in": "r²SCAN+U (U = 1 eV on Cr)", "starting_structure": "a calculated one from the Alexandria database"}, "ground_state": {"method": "r²SCAN+U", "program": "our DFT code", "energy_above_hull_meV_per_atom": 147, "magnetic_order": "ferromagnetic"}, "notes_on_the_results": {"notes": ["The remaining notes are on the crystal's structure and ground state.", "The electrons with a U may settle in several states, and this is the lowest that a search found in this cell.", "In our tests on oxides of tetravalent or pentavalent Cr, so narrow a gap in r²SCAN with a U was typically a quarter of HSE06's. So it may be several times too narrow, though the only one that we could set against measurement was too wide."]}, "run_times": {"this_property": ["Our DFT code, r²SCAN+U single point with density of states (18 atoms, 196 k-points, 1,183-point k-mesh for the density of states, spin-polarised): 77 s on 16 vCPUs (AMD EPYC)."]}}